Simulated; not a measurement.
{"fragment": "BH2F", "formula": "BH2F", "face": "W(110)", "about": "Part of a network of reactions for the thermal atomic layer deposition of W on itself. The slab was cut from the crystal at rev-vdW-DF2's lattice (a = 3.172 Å), and is 6.7 Å thick, with its lowest 50% of atoms held. In rev-vdW-DF2's tests of this slab with Cl, CO and an adatom, a finer k-mesh than the energies' moved an energy of adsorption by up to 0.04 eV (2.1%), a wider cell (where the site was the same) by 0.010 eV (0.5%), and more held layers by 0.02 eV (0.8%), where the percentages are of those energies' mean size.", "method": "Plane-wave PAW DFT. rev-vdW-DF2 made the structures and vibrations, from starts that learned potentials proposed, and r²SCAN+rVV10, optB88-vdW and RPBE are single points on those structures. optB88-vdW is close kin to rev-vdW-DF2, so their agreement shows little, and RPBE has no dispersion, so it binds large fragments too weakly. A star marks what is adsorbed. Each fragment is alone in its cell on a clean face, where a film that grows is crowded and rough. Energies are electronic, with no zero-point energy unless they say so. The slab is W64, with its lowest 32 atoms held, in a cell of 1.14 nm² by 22.5 Å, with a dipole correction. Its k-mesh is 3×3 for structures and 3×3 for energies, which are extrapolated from a Gaussian smearing of 0.2 eV. Each energy had a search for lower electronic states. rev-vdW-DF2's also tested for a magnet, and the other methods have spin only where it found one. Free molecules and solids were relaxed in rev-vdW-DF2 too, in cells and meshes of their own, and each method has one cutoff for them and the slab. Atoms count as bonded within 1.22 times the sum of their covalent radii plus 0.1 Å, and hollows of different stacking aren't told apart. Wavenumbers are with the slab held still, so by the reduced mass the stretch of a bond to one of its atoms is too low, by up to about half where that atom is much the lighter.", "search": "The learned potential PET-MAD relaxed 40 starts, which were made by docking it at random sites. It then tried 16 changes to the lowest. Another learned potential relaxed 96 more starts. DFT relaxed 5 of the proposed structures.", "known_errors": ["Against 9 binding energies of H, O and small molecules on Ru, Rh and Ir, derived from measurements, the mean absolute error was 0.33 eV (29% of the mean size) in rev-vdW-DF2, 0.49 (43%) in r²SCAN+rVV10, 0.33 (29%) in optB88-vdW and 0.29 (25%) in RPBE. In rev-vdW-DF2, all of them were too strong. RPBE's error is mostly that of NH₃ and two alkanes, which it binds too weakly or not at all. In rev-vdW-DF2, 7 differences between them of over 0.2 eV (0.61 on average) were 25% off, and 100% had the right sign. So rev-vdW-DF2 missed our pass mark (0.2 eV and 25%, with differences under 50% off and 85% right in sign). Trends between faces are barely tested. No measured case had a halogen, a precursor or a large ligand, or was on Mo or a compound.", "A random 75 early fragments were searched again, about three times as hard and from another seed. In rev-vdW-DF2 that found a state over 0.1 eV lower (3% of a mean formation energy) in 6 of them, by at most 0.8 eV. The larger ones among them had had about 50 to 65 starts on PET-MAD, where later ones have 112."], "first_starts_that_became_something_else_on_PET-MAD": {"BF* + 2 H*": 3}, "adsorption_energy_eV": {"reaction": "BH2F(g) → BH2F*", "rev-vdW-DF2": -2.2, "r²SCAN+rVV10": -2.53, "optB88-vdW": -2.05, "RPBE": -1.71, "range": "0.82 eV, 39% of their mean size (0.48 eV without RPBE)", "signs": "agree"}, "formation_energy_eV": {"reaction": "BH3(g) + HF(g) → BH2F* + H2(g)", "rev-vdW-DF2": -3.63, "r²SCAN+rVV10": -3.96, "optB88-vdW": -3.5, "RPBE": -3.02, "range": "0.94 eV, 27% of their mean size (0.46 eV without RPBE)", "signs": "agree"}, "desorption": {"about": "Whole, by detailed balance with an ideal gas, assuming that every collision sticks with no barrier, on 15 sites a nm². It may react sooner. The adsorbate's atoms vibrate harmonically on a rigid slab, with imaginary modes and those under 50 cm⁻¹ raised to that, which understates the entropy of what is loosely bound.", "°C": [200, 300, 400], "rev-vdW-DF2_zero_point_change_on_adsorbing_eV": 0.01, "free_energy_of_adsorption_at_10_Pa_eV": {"rev-vdW-DF2": [-0.99, -0.73, -0.48], "r²SCAN+rVV10": [-1.32, -1.06, -0.81], "optB88-vdW": [-0.84, -0.58, -0.33], "RPBE": [-0.49, -0.24, 0.01]}, "log10_rate_constant_per_s": {"rev-vdW-DF2": [-6.4, -2.3, 0.5], "r²SCAN+rVV10": [-9.9, -5.2, -2.0], "optB88-vdW": [-4.8, -1.0, 1.6], "RPBE": [-1.1, 2.0, 4.2], "range": [8.8, 7.2, 6.2], "range_without_RPBE": [5.1, 4.2, 3.6]}}, "in_rev-vdW-DF2": {"bonded": "B to 3 W; H to 1 W (×2)", "bonds_to_the_slab_Å": {"B1–W(s)": [2.31, 2.33, 2.56], "H2–W(s)": [1.87], "H3–W(s)": [1.86]}, "own_bonds_Å": {"B1–H2": 1.35, "B1–H3": 1.36, "B1–F4": 1.37}, "bader_charge_e": -0.7, "bader_charges_e": {"B1": 1.08, "H2": -0.49, "H3": -0.46, "F4": -0.83}, "work_function_eV": {"clean": 5.02, "with_it": 5.12}, "d_band_centre_of_the_bonded_atoms_when_clean_eV": 0.0, "largest_move_of_a_slab_atom_Å": 0.07, "wavenumbers_cm-1": "72 137 237 382 414 606 760 1092 1426 1506 1585 1600", "structure_Å": "B1 0.00 0.00 1.74; H2 1.11 0.75 1.90; H3 -1.08 0.81 1.89; F4 -0.04 -0.90 2.77; W(s) 1.44 0.75 0.06; W(s) -0.41 -1.83 0.00; W(s) -1.37 0.79 0.06"}, "run_times": ["a search for a fragment's poses with the learned potential PET-MAD (68 atoms): 91 s on 16 vCPUs (AMD EPYC).", "relaxations with a learned potential, and not DFT (68 atoms): 13 s on one shared H100.", "rev-vdW-DF2 relaxation of a slab, 6 runs (64 to 68 atoms): 78 to 385 s each on 16 vCPUs (AMD EPYC, Intel Xeon).", "rev-vdW-DF2 single point on a slab, with a search for lower electronic states, 3 runs (64 to 68 atoms): 35 to 669 s each on 16 vCPUs (AMD EPYC, Intel Xeon).", "r²SCAN+rVV10 single point on a slab, with a search for lower electronic states, 2 runs (64 to 68 atoms): 179 to 196 s each on 16 vCPUs (Intel Xeon).", "optB88-vdW single point on a slab, with a search for lower electronic states, 2 runs (64 to 68 atoms): 75 to 150 s each on 16 vCPUs (AMD EPYC, Intel Xeon).", "RPBE single point on a slab, with a search for lower electronic states, 2 runs (64 to 68 atoms): 36 to 80 s each on 16 vCPUs (AMD EPYC, Intel Xeon).", "rev-vdW-DF2 force constants of an adsorbate by finite differences in the DFT code (68 atoms): 620 s on 16 vCPUs (AMD EPYC)."]}